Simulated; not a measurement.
{"material": "amorphous SiO₂/largely crystalline HfO₂ with an oxide layer of 50% Ce and 50% Y", "family": "dipole layers between amorphous silica and largely crystalline hafnia", "design": {"dopant": "Y", "codopant": "Ce", "share": 50}, "added_cations_1e14_per_cm2": {"Ce": 3.63, "Y": 3.63}, "method": "Learned potentials made this structure. NEP89 quenched the two films, and PET-MAD relaxed them, and then, with every mass set to 25 u, melted the middle of the stack at 5000 K, held it at 3200 K for 4.5 ps, cooled it to 1400 K in 9 ps and then to 100 K, and relaxed it. r²SCAN at 500 eV (PAW, Γ point, dipole correction) then relaxed it for up to 12 steps, towards 0.12 eV/Å. Atoms tagged 0 stayed where the potentials put them, and those tagged 2 moved as one body. The undoped stacks' and crystalline oxides' values were calculated beforehand in the DFT code, with the same PAW files. A threshold shift is the vacuum step of a blank, which is the same stack with a layer of HfO₂, less this stack's.", "check_against_measurements": "This method missed its check: for six elements, differences between mean shifts were 0.32 V off, where 0.25 was allowed and predicting no change gives 0.44. That supports a large change's direction, and not its size. The other quantities are unchecked. No measured shift was compared for Ce. Measured with Y alone, in other stacks: −0.14 V for 0.1 nm of its oxide, and −0.22 V for 0.7 nm (Zheng et al., IEEE Transactions on Electron Devices, 2022).", "limits": "There is no silicon channel, gate metal or fixed charge, and the layer was put at the interface by hand. The potentials have no explicit long-range electrostatics. PET-MAD's energies favour large dipoles more than r²SCAN's do, so it probably exaggerates differences between layers. The slab's free faces can set its gap. The melt's height is fixed by an assumed volume for each oxide, which the added thickness mostly repeats.", "note": "This is one small glass. Its step scatters from glass to glass by 0.6 to 1.2 V, depending on the layer, so only the mean of many is a prediction. A state's shares are as the DFT code divides it among the atoms, and another division would give other shares.", "zero_of_the_shifts": "The blank only adds HfO₂ to HfO₂, which should shift nothing, yet its vacuum step lies 0.26 ± 0.05 V from that of the stack with no layer, for an unknown cause. So the zero of these shifts is unsure by about that much, and those from the blank were mostly more negative than the measured ones.", "threshold_shift_of_all_cells_V": {"mean": -0.413, "standard_error": 0.062, "cells": 125, "mean_from_the_stack_with_no_layer": -0.145}, "r2SCAN": {"vacuum_step_hafnia_less_silica_eV": -1.062, "slab_gap_eV": 1.308, "highest_filled_state_shares": {"O": 0.92, "Si": 0.0, "Hf": 0.02, "Ce": 0.04, "Y": 0.01}, "lowest_empty_state_shares": {"O": 0.03, "Si": 0.0, "Hf": 0.0, "Ce": 0.96, "Y": 0.0}, "threshold_shift_V": -0.546, "largest_force_left_eV_per_angstrom": 0.114, "dopants": {"Ce": {"effective_coordination_number": 4.76, "oxygen_bond_angstrom": 2.197, "share_of_its_oxygens_on_Si": 0.45, "share_of_its_oxygens_on_Hf": 0.45}, "Y": {"effective_coordination_number": 5.54, "oxygen_bond_angstrom": 2.254, "share_of_its_oxygens_on_Si": 0.55, "share_of_its_oxygens_on_Hf": 0.4}}, "Si_O_Si_bridges": 38, "oxygens_on_one_Si": 20, "O_O_bonds": 0}, "structure_from_the_learned_potentials": {"cell_angstrom": [10.5, 10.5, 29.0], "elements": "O O O Si O Si O Si O O O Si Si O Si O Si O O Si O O O Si Si O O O Si Si O Si O Si O Si O Si O Si O O Si O Si O O O O Si O O O O O O O O O O Si O Si O Si O O O O O Si O Hf Hf O Hf O O O O O O Hf O Hf Hf O Hf O Hf O O O O O Hf Hf Hf O O Hf O Hf O O O O Hf Hf O O O Hf O O O Hf O O Hf O O O Hf O O O O O O Hf O Hf O O O Hf O O Hf O O Hf O Ce Y O Y O Y O Y O O Ce O Ce O O O O Ce O O O O", "tags": "1110100110100011111010010000001110010101011001001011010100111100100011102221121221221211112211121112121211212121221211222122212121112122121212211111111111111111111111", "positions_angstrom": [[6.595, 0.826, 16.188], [5.002, 10.393, 17.936], [7.832, 10.03, 10.582], [3.048, 6.274, 8.381], [5.687, 5.736, 9.727], [3.704, 4.766, 5.916], [3.866, 1.414, 7.426], [9.101, 0.617, 10.678], [4.112, 2.714, 17.887], [5.513, 8.206, 5.301], [5.336, 8.878, 15.9], [8.765, 9.824, 6.234], [5.03, 0.634, 8.243], [2.208, 0.648, 5.477], [6.22, 9.683, 10.631], [6.152, 3.91, 11.61], [5.629, 7.137, 8.934], [2.016, 9.102, 9.995], [8.528, 1.801, 9.736], [8.962, 6.721, 6.425], [7.203, 8.691, 18.043], [8.94, 5.704, 7.705], [10.147, 10.12, 5.389], [3.257, 6.34, 12.98], [7.987, 1.631, 8.22], [7.657, 6.452, 5.454], [0.04, 3.918, 8.862], [5.44, 9.821, 7.352], [5.764, 9.775, 5.745], [8.961, 4.293, 8.501], [0.751, 1.069, 16.298], [2.217, 3.244, 12.467], [10.391, 0.075, 9.84], [3.611, 1.467, 5.826], [2.461, 5.691, 5.313], [7.001, 2.21, 15.398], [8.666, 0.412, 7.424], [6.787, 5.04, 10.732], [1.766, 6.825, 7.56], [0.703, 9.408, 9.06], [6.324, 6.992, 7.498], [8.059, 4.611, 9.803], [5.668, 0.82, 19.118], [6.371, 1.542, 8.293], [6.106, 6.777, 5.893], [0.587, 8.187, 12.086], [8.414, 3.063, 7.571], [5.112, 5.533, 5.49], [3.619, 2.388, 12.455], [1.471, 6.856, 5.951], [6.321, 8.247, 9.858], [5.057, 0.082, 9.812], [4.819, 0.511, 5.149], [4.021, 0.629, 15.433], [8.879, 8.308, 6.83], [4.305, 0.86, 20.018], [3.632, 4.993, 7.536], [3.628, 3.132, 5.503], [5.766, 9.57, 12.18], [4.856, 6.267, 13.343], [2.062, 8.718, 11.599], [6.809, 3.638, 16.336], [1.202, 9.896, 5.896], [1.726, 8.403, 5.416], [5.223, 10.453, 16.292], [1.096, 9.805, 7.5], [4.09, 7.516, 8.579], [7.354, 10.024, 5.417], [2.328, 6.628, 14.275], [2.299, 5.482, 9.622], [0.97, 4.607, 10.071], [10.402, 6.494, 5.683], [4.148, 9.379, 23.417], [9.405, 9.374, 23.429], [5.295, 0.626, 23.851], [3.079, 9.505, 19.712], [8.895, 6.14, 14.75], [0.369, 2.374, 22.032], [8.554, 2.245, 15.026], [5.62, 5.878, 22.032], [5.291, 4.129, 23.846], [1.945, 7.743, 20.165], [4.144, 5.876, 23.416], [8.151, 2.375, 21.846], [8.399, 2.481, 19.719], [1.486, 0.626, 22.314], [6.944, 4.163, 20.092], [8.224, 5.914, 19.734], [1.689, 4.103, 20.17], [5.56, 4.065, 18.339], [0.372, 9.376, 22.034], [8.146, 5.878, 21.845], [1.732, 0.684, 20.154], [1.885, 9.634, 18.162], [6.785, 0.201, 20.116], [1.481, 7.625, 22.31], [2.55, 5.633, 16.181], [3.025, 2.548, 19.713], [4.3, 7.872, 19.101], [2.855, 0.631, 23.789], [0.356, 0.714, 18.294], [0.048, 7.621, 23.844], [3.255, 6.109, 19.638], [5.29, 7.627, 23.847], [3.619, 4.206, 15.282], [4.275, 4.319, 19.884], [8.109, 0.627, 23.807], [5.753, 7.573, 17.494], [4.145, 2.376, 23.419], [4.269, 5.755, 17.604], [2.894, 5.873, 21.827], [9.329, 0.672, 19.834], [1.482, 4.124, 22.312], [2.9, 9.387, 21.829], [2.588, 9.91, 12.537], [5.626, 9.379, 22.037], [8.039, 5.348, 16.305], [8.57, 8.133, 12.945], [2.851, 4.128, 23.785], [9.403, 2.372, 23.428], [0.366, 5.873, 22.028], [1.644, 2.415, 18.277], [8.106, 7.627, 23.802], [6.736, 4.127, 22.328], [0.048, 4.123, 23.846], [1.205, 4.229, 16.464], [2.898, 2.374, 21.828], [3.053, 7.413, 11.795], [2.852, 7.628, 23.779], [1.799, 5.845, 18.31], [8.302, 9.223, 19.636], [9.434, 5.616, 17.787], [9.4, 5.872, 23.428], [6.863, 5.798, 18.119], [8.105, 4.126, 23.802], [8.155, 9.384, 21.846], [0.421, 4.122, 18.446], [0.052, 0.624, 23.849], [10.121, 9.61, 14.703], [6.74, 0.628, 22.331], [9.487, 4.219, 19.979], [5.625, 2.377, 22.038], [6.735, 7.628, 22.329], [1.42, 3.369, 11.057], [9.289, 7.339, 10.886], [4.317, 0.465, 13.164], [9.528, 7.529, 19.79], [0.072, 7.606, 14.24], [0.007, 5.618, 10.914], [4.978, 3.945, 13.386], [7.038, 7.545, 20.295], [2.547, 2.398, 16.104], [7.382, 6.248, 11.691], [9.611, 2.527, 18.098], [6.852, 7.415, 13.651], [2.906, 4.776, 12.578], [10.216, 1.033, 14.27], [9.464, 0.972, 12.177], [9.72, 9.504, 18.041], [5.98, 2.203, 14.142], [6.561, 6.608, 15.793], [0.482, 7.778, 18.134], [1.43, 2.645, 13.752], [6.516, 2.157, 18.69], [1.04, 7.219, 16.235], [10.222, 8.115, 9.176]]}, "structure_after_r2SCAN": {"cell_angstrom": [10.5, 10.5, 29.0], "elements": "O O O Si O Si O Si O O O Si Si O Si O Si O O Si O O O Si Si O O O Si Si O Si O Si O Si O Si O Si O O Si O Si O O O O Si O O O O O O O O O O Si O Si O Si O O O O O Si O Hf Hf O Hf O O O O O O Hf O Hf Hf O Hf O Hf O O O O O Hf Hf Hf O O Hf O Hf O O O O Hf Hf O O O Hf O O O Hf O O Hf O O O Hf O O O O O O Hf O Hf O O O Hf O O Hf O O Hf O Ce Y O Y O Y O Y O O Ce O Ce O O O O Ce O O O O", "tags": "1110100110100011111010010000001110010101011001001011010100111100100011102221121221221211112211121112121211212121221211222122212121112122121212211111111111111111111111", "positions_angstrom": [[6.484, 0.979, 16.076], [4.825, 10.623, 17.773], [7.79, 10.061, 10.471], [3.048, 6.274, 8.381], [5.686, 5.715, 9.702], [3.704, 4.766, 5.916], [3.866, 1.414, 7.426], [9.071, 0.602, 10.626], [4.01, 2.938, 17.672], [5.513, 8.206, 5.301], [5.159, 9.073, 15.731], [8.765, 9.824, 6.234], [5.03, 0.634, 8.243], [2.208, 0.648, 5.477], [6.212, 9.671, 10.584], [6.159, 3.893, 11.574], [5.618, 7.12, 8.924], [2.077, 9.183, 9.899], [8.55, 1.83, 9.72], [8.962, 6.721, 6.425], [7.108, 8.952, 17.757], [8.94, 5.704, 7.705], [10.147, 10.12, 5.389], [3.304, 6.396, 12.798], [7.987, 1.631, 8.22], [7.657, 6.452, 5.454], [0.04, 3.918, 8.862], [5.44, 9.821, 7.352], [5.764, 9.775, 5.745], [8.961, 4.293, 8.501], [0.676, 1.244, 16.104], [2.254, 3.296, 12.374], [10.356, 0.022, 9.826], [3.611, 1.467, 5.826], [2.461, 5.691, 5.313], [6.955, 2.288, 15.198], [8.666, 0.412, 7.424], [6.784, 5.028, 10.709], [1.766, 6.825, 7.56], [0.722, 9.412, 9.03], [6.324, 6.992, 7.498], [8.077, 4.63, 9.802], [5.547, 1.103, 18.891], [6.371, 1.542, 8.293], [6.106, 6.777, 5.893], [0.63, 8.202, 11.903], [8.414, 3.063, 7.571], [5.112, 5.533, 5.49], [3.648, 2.448, 12.368], [1.471, 6.856, 5.951], [6.319, 8.22, 9.855], [5.038, 0.072, 9.81], [4.819, 0.511, 5.149], [3.915, 0.839, 15.264], [8.879, 8.308, 6.83], [4.212, 1.155, 19.823], [3.632, 4.993, 7.536], [3.628, 3.132, 5.503], [5.792, 9.539, 12.147], [4.9, 6.325, 13.166], [2.113, 8.748, 11.478], [6.705, 3.813, 15.937], [1.202, 9.896, 5.896], [1.726, 8.403, 5.416], [5.085, 10.641, 16.139], [1.096, 9.805, 7.5], [4.09, 7.516, 8.579], [7.354, 10.024, 5.417], [2.365, 6.763, 14.06], [2.299, 5.481, 9.612], [0.976, 4.604, 10.047], [10.402, 6.494, 5.683], [4.043, 9.654, 23.137], [9.299, 9.649, 23.149], [5.189, 0.9, 23.571], [3.012, 9.761, 19.433], [8.798, 6.269, 14.479], [0.263, 2.648, 21.752], [8.51, 2.274, 14.888], [5.515, 6.152, 21.752], [5.185, 4.403, 23.566], [1.845, 8.012, 19.883], [4.038, 6.15, 23.136], [8.045, 2.649, 21.566], [8.292, 2.756, 19.454], [1.38, 0.9, 22.034], [6.839, 4.431, 19.83], [8.138, 6.175, 19.462], [1.591, 4.388, 19.895], [5.427, 4.323, 18.125], [0.266, 9.65, 21.754], [8.04, 6.152, 21.565], [1.629, 0.946, 19.878], [1.792, 9.882, 17.909], [6.685, 0.461, 19.84], [1.375, 7.899, 22.03], [2.498, 5.836, 15.967], [2.907, 2.804, 19.458], [4.196, 8.109, 18.852], [2.749, 0.905, 23.51], [0.256, 0.97, 18.107], [-0.058, 7.895, 23.564], [3.129, 6.365, 19.397], [5.185, 7.901, 23.568], [3.592, 4.372, 15.124], [4.168, 4.571, 19.652], [8.003, 0.901, 23.528], [5.675, 7.782, 17.281], [4.04, 2.65, 23.139], [4.191, 5.992, 17.375], [2.788, 6.147, 21.547], [9.228, 0.955, 19.597], [1.376, 4.398, 22.032], [2.794, 9.661, 21.549], [2.623, 9.918, 12.448], [5.52, 9.653, 21.757], [7.938, 5.521, 16.044], [8.59, 8.239, 12.656], [2.746, 4.402, 23.505], [9.297, 2.646, 23.149], [0.26, 6.148, 21.749], [1.525, 2.675, 18.024], [8.0, 7.901, 23.522], [6.63, 4.401, 22.048], [-0.058, 4.397, 23.566], [1.122, 4.46, 16.204], [2.793, 2.648, 21.548], [3.121, 7.45, 11.594], [2.746, 7.902, 23.5], [1.704, 6.095, 18.048], [8.202, 9.485, 19.353], [9.342, 5.858, 17.502], [9.294, 6.147, 23.148], [6.781, 5.994, 17.837], [7.999, 4.4, 23.522], [8.049, 9.658, 21.566], [0.319, 4.387, 18.175], [-0.054, 0.898, 23.569], [10.067, 9.62, 14.606], [6.635, 0.902, 22.051], [9.389, 4.485, 19.72], [5.519, 2.651, 21.758], [6.63, 7.902, 22.049], [1.444, 3.34, 10.976], [9.301, 7.297, 10.749], [4.331, 0.527, 13.049], [9.426, 7.788, 19.498], [0.048, 7.688, 14.019], [0.022, 5.589, 10.924], [5.0, 3.998, 13.352], [6.922, 7.795, 19.993], [2.45, 2.6, 15.889], [7.381, 6.244, 11.652], [9.497, 2.794, 17.833], [6.843, 7.552, 13.424], [2.934, 4.832, 12.437], [10.196, 1.09, 14.155], [9.408, 0.955, 12.122], [9.623, 9.777, 17.812], [5.979, 2.162, 13.914], [6.52, 6.85, 15.542], [0.399, 8.05, 17.849], [1.448, 2.732, 13.657], [6.4, 2.426, 18.435], [1.011, 7.388, 15.983], [10.298, 8.079, 9.108]]}, "run_times": ["melt and quench of 2 cells with the learned potential PET-MAD, 64 runs (166 atoms): 2,122 to 6,489 s each on 4 vCPUs (AMD EPYC, Intel Xeon).", "r²SCAN relaxation, 128 runs (166 atoms): 437 to 18,633 s each on 16 vCPUs (AMD EPYC, Intel Xeon).", "HSE06 single point, 4 runs (166 atoms): 492 to 839 s each on 16 vCPUs (AMD EPYC)."]}